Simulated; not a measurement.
{"formula": "BiSb3Se6", "space_group": "P2_1/m", "property": "point defect", "of": {"defect": "Se on Bi's site"}, "method": {"name": "HSE06 supercell at one k-point, with the atoms held where r²SCAN+rVV10 left them after a search in PBEsol, and corrected for its size", "program": "VASP 6.6.1, with our DFT code for the band gap and the permittivities, and pydefect 0.10.1 for the correction"}, "notes": ["Charges from +1 to −1 were calculated, in a supercell of 60 atoms whose images lie 11.9 Å apart. There, at one mean-value k-point, away from Γ, VASP relaxed twelve defect structures with PBEsol, and then, with r²SCAN+rVV10, the best at each charge that the defect held. A relaxation stops, often at its first step in the second functional, once it is predicted to gain under 4 meV more in the first or 8 meV in the second, and that gain is counted. One that runs out of steps may have up to 50 meV left. The size correction (after Kumagai and Oba) uses a static permittivity of 31 to 135 by axis.", "Only the nearest neighbours are listed, so longer bonds may be left out.", "The remaining notes are on the crystal's structure and ground state.", "The ground state's band edges weren't searched for again with spin–orbit coupling, so its gap with that may be too wide. The ground state's two gaps alone don't show whether spin–orbit coupling has inverted the bands.", "Without spin–orbit coupling, the gap in r²SCAN+rVV10 of a compound of Pb, Bi or Po can be far wider than the real one, as it is in PbTe and Bi₂Te₃.", "With spin–orbit coupling a gap in r²SCAN+rVV10 is usually too narrow, unless the bands are inverted, so it needn't be nearer the real one than the gap without."], "caution": "Some of these results are doubtful; see the notes after them.", "values": {"host_band_gap_eV": 0.83, "stable_charges": [1, -1], "further_charges_may_be_stable": true, "transition_levels": [{"charges": "+1/-1", "above_valence_band_eV": 0.04, "below_conduction_band_eV": 0.78}]}, "structure": {"cell": {"a": 11.912, "b": 4.034, "c": 12.282, "beta": 105.68}, "sites": [["Bi", "2e", 0.1757, 0.25, 0.4963], ["Sb", "2e", 0.3521, 0.25, 0.9323], ["Sb", "2e", 0.5865, 0.25, 0.6448], ["Sb", "2e", 0.9426, 0.25, 0.1678], ["Se", "2e", 0.1313, 0.25, 0.9836], ["Se", "2e", 0.2521, 0.25, 0.2946], ["Se", "2e", 0.5859, 0.25, 0.9066], ["Se", "2e", 0.6128, 0.25, 0.4397], ["Se", "2e", 0.7589, 0.25, 0.2428], ["Se", "2e", 0.975, 0.25, 0.6204]], "relaxed_in": "r²SCAN+rVV10", "starting_structure": "a calculated one from the Alexandria database"}, "ground_state": {"method": "r²SCAN+rVV10", "program": "our DFT code", "energy_above_hull_meV_per_atom": 23, "magnetic_order": "none"}, "notes_on_the_results": {"notes": ["VASP then ran HSE06 on two of the defect's structures and on the perfect cell, with the atoms held. Those are the states that were stable in r²SCAN or might become so, and the hybrid hasn't tested any other charge. The valence-band top is the perfect cell's highest level, moved by r²SCAN's step from its k-point to the true top, and the gap of 0.8 eV is HSE06's by our DFT code. These values leave out spin–orbit coupling, which narrows the ground state's gap by 0.24 eV.", "As the Fermi level rises through the gap, the defect's charge goes from +1 to −1. (+1/−1) lies 0.04 eV above the valence-band top and 0.78 eV below the conduction-band bottom. It takes more than one electron at once, but there the charge 0 lies 0.04 eV higher by a hydrogen-like estimate, so near that a negative U isn't shown.", "Counting from the valence-band top, the study from r²SCAN+rVV10's energies, in the same gap, has (+1/−1) at 0.02 eV.", "At a charge of +1, it has 5 Se at 2.38 to 3.26 Å, where Bi had 6 Se at 2.82 to 3.16 Å (of which 1 Se is now 3.51 Å away), and lies 0.7 Å off the site. At a charge of −1, it has 3 Se at 2.38 to 3.34 Å, where Bi had 6 Se at 2.82 to 3.16 Å (of which 3 Se are now 3.37 to 3.44 Å away), and lies 0.7 Å off the site.", "The level (+1/−1) lies so near the valence-band top that the charge +1 may not be stable."], "on_the_method": {"known_error": "This sort of defect wasn't checked systematically, but donors' levels deeper than 0.1 eV were 0.3 eV from measured ones on average, and anion vacancies' 0.5 eV."}}, "run_times": {"this_property": ["Our DFT code, r²SCAN single point, 2 runs (20 atoms): 9 s (18 k-points) and 41 s (72 k-points) on 4 vCPUs.", "Our DFT code, r²SCAN single point with band energies, 2 runs (20 atoms, 48 k-points): 61 s (bands at 26 k-points) and 90 s (bands at 101 k-points) on 4 vCPUs (Intel Xeon 6975P-C).", "Our DFT code, r²SCAN single point with band energies (20 atoms, 48 k-points, bands at 53 k-points): 3 s on one H100 GPU.", "Our DFT code, HSE06 single point with band energies (20 atoms, 36 k-points, bands at 7 k-points): 2.4 h on 32 vCPUs (Intel Xeon).", "Our DFT code, r²SCAN single point with band energies (20 atoms, 36 k-points, bands at 4 k-points): 65 s on 4 vCPUs (Intel Xeon).", "Our DFT code, r²SCAN DFPT Γ-point phonons, permittivity and Born charges with their ground state (20 atoms, 48 k-points, 144-point k-mesh for the density and further k-points of its own for the field's response): 6.9 min on 16 vCPUs (AMD EPYC).", "Our DFT code, r²SCAN DFPT Γ-point phonons with their ground state (20 atoms, 180 k-points): 5.4 min on 16 vCPUs (AMD EPYC).", "pydefect, finite-size charge corrections, 12 runs: 1 to 2 s each on 4 vCPUs, summing to 23 s.", "Its runs, timed or not, include those on the perfect crystal, and the semilocal search for the defect's structures."]}}